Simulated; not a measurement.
{"formula": "Ti2PdN", "space_group": "P6_3/mmc", "property": "orbital make-up of the electronic states", "method": {"name": "r²SCAN, with Löwdin's projections of the states", "program": "our DFT code", "known_error": "In our tests on 61 crystals, our DFT code and VASP agreed within 0.05 eV on a centre and 1 point on a share nine times in ten, but another choice of orbitals often changes a share by 10 to 60% of itself, and typically moves a centre by 0.1 eV, or by 0.3 for an early metal's d and 0.7 for a metal's p."}, "notes": ["Our DFT code projects the states on free atoms' orbitals, made orthogonal by Löwdin's method, and our own script averages over energy, so counts and shares are approximate.", "A shell's centre is the mean energy of the middle 80% of its filled states, over all its element's atoms, and its marks are the means around their 10% and 90% points. Its count includes its share of the bonds, so a formally empty shell has one too.", "What a shell has below the lowest energy that is counted, as in the 2s bands of N, O and F, is left out, so its count can be short.", "Energies are from the Fermi level, and states are counted down to −12 eV. A shell may have gaps between its marks, so its centre is a mean and needn't be a level. Weight in a distant band can pull a mark far out, and the centre too.", "Densities of states are of both spins, and are converged to about 5%, except beside narrow peaks and in dips. Those at the Fermi level are averaged over about 0.1 eV, so beside a steep edge they take in its tail.", "The rest of the states lies in shells that aren't named, such as most elements' outer s, or in no orbital, as between the atoms. Most metals' empty p shells aren't projected on, so their neighbours' counts and shares take in part of that weight."], "values": {"filled_shells": {"Ti 3d": {"electrons_per_atom": 2.7, "centre_eV": -2.6, "lower_mark_eV": -6.0, "upper_mark_eV": -0.2}, "Pd 4d": {"electrons_per_atom": 9.2, "centre_eV": -3.44, "lower_mark_eV": -4.5, "upper_mark_eV": -1.9}, "N 2p": {"electrons_per_atom": 4.1, "centre_eV": -5.64, "lower_mark_eV": -6.8, "upper_mark_eV": -4.2}}, "states_at_the_fermi_level_per_eV_per_atom": 0.78, "mean_states_per_eV_per_atom_in_ranges_from_the_fermi_level": {"−1.5 to 0 eV": 0.65, "−0.3 to 0 eV": 0.85, "0 to 0.3 eV": 0.62, "0 to 1.5 eV": 0.63}, "shares_at_the_fermi_level_percent": {"Ti 3d": 70, "Pd 4d": 9, "N 2p": 3, "the rest": 18}, "states_at_the_fermi_level_per_eV_per_atom_of_its_element": {"Ti 3d": 1.09, "Pd 4d": 0.29, "N 2p": 0.098}}, "structure": {"cell": {"a": 2.965, "c": 13.308}, "sites": [["Ti", "4f", "1/3", "2/3", 0.5883], ["Pd", "2c", "1/3", "2/3", 0.25], ["N", "2a", 0, 0, 0]], "relaxed_in": "r²SCAN", "starting_structure": "a calculated one, made by putting other elements into a structure from the Materials Project or the Crystallography Open Database and relaxing it with the learned potential PET-OMat"}, "ground_state": {"method": "r²SCAN", "program": "our DFT code", "energy_above_hull_meV_per_atom": 53, "magnetic_order": "none"}, "notes_on_the_results": {"notes": ["Within 1.5 eV of the Fermi level the density of states, per eV and atom and averaged over about 0.1 eV, is highest (1.11) at the upper end of that range. Within 1.5 eV of the Fermi level it is lowest (0.39) at −0.60 eV.", "The remaining notes are on the crystal's structure and ground state.", "Another structure of this formula, one from Alexandria in space group Cmcm, lies 31 meV per atom below the crystal."]}, "run_times": {"this_property": ["Our DFT code, r²SCAN single point with density of states (8 atoms, 588 k-points, 3,125-point k-mesh for the density of states): 54 s on 4 vCPUs (Intel Xeon)."]}}